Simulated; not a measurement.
{"conductor": "Mo (bcc)", "grain_boundary": "asymmetric 52.2° boundary (3 -4 0)/(2 -11 10) (Σ75)", "guest": "S", "series": ["One S atom in each repeat of the asymmetric 52.2° boundary (3 -4 0)/(2 -11 10) (Σ75) of Mo (bcc)"], "method_of_the_energies": "Plane-wave PAW DFT in our DFT code, at 0 K, without vibrations or spin–orbit coupling. The periodic cell has 296 atoms, and two boundaries about 16 Å apart, which an inversion makes alike. r²SCAN relaxed its atoms (to 0.015 eV/Å, on a coarser mesh, and without the program's test for saddles) and its third vector. The energies are single points on a mesh of 14 k-points in the whole zone, in a single layer along the normal, with a Gaussian smearing of 0.15 eV extrapolated to none, and with the search for lower electronic states on. Those in PBEsol and RPBE are on r²SCAN's structures, scaled evenly to each method's own bulk volume. The plane waves fade out smoothly around 540 eV in r²SCAN, 510 eV in PBEsol and 510 eV in RPBE. The segregation energy is the cost of moving the guest to the boundary from the perfect crystal, so a negative one favours the boundary. In the perfect crystal the guest has the lowest of 3 forms that r²SCAN relaxed, in holes that a learned potential proposed or in an atom's place. That cell is fixed, and has 144 sites and 64 k-points. Any of the host's atoms that are gained or lost count at the bulk's energy. The clean boundary has the same cutoffs and k-points.", "method_of_the_resistance": "Landauer transmission at zero bias between two semi-infinite perfect crystals, from plane-wave PAW DFT in our DFT code, in r²SCAN, PBEsol and LAK (the meta-GGA of Lebeda, Aschebrock and Kümmel), all on one structure. The junction's potential comes from a slab of 437 atoms, with about 15 Å or more of each crystal, k-points that span 38 Å or more, a Gaussian smearing of 0.1 eV and no search for lower electronic states. Each crystal's potential comes from a bulk run of its own. The plane waves fade out smoothly around 540 eV in r²SCAN, 510 eV in PBEsol and 570 eV in LAK. The conductance per area, G, is averaged over the electrons' energies at 300 K, with the atoms at rest, and is summed over 32 inequivalent k-points in r²SCAN, on a fixed mesh of 10×6. With G₁ and G₂ the perfect crystals' ballistic conductances, the specific resistance is 1/G − (1/G₁ + 1/G₂)/2, a formula that takes the arriving electrons' directions to be randomised. 1 fΩ m² is 10⁻¹⁵ Ω m². The junction is one boundary of the periodic cell, cut midway to the next on each side, and not relaxed again. The program's second, refined self-consistent run was left out.", "structure_found_by": "The clean boundary is the lowest that r²SCAN relaxed after a search on learned potentials. The learned potential PET-MAD relaxed one S atom in each of 250 of the boundary's holes, which gave 93 unlike sites that lie within 4 Å of its plane and beside a disturbed atom. This series takes that potential's three lowest, and others spread evenly over its ranks. This one was number 13 from the lowest, and r²SCAN relaxed it, with no annealing. The guests repeat with the cell.", "tests": "For three lone O and C atoms at such boundaries in Ru and Cu, finer meshes at the boundary changed the segregation energy by at most 0.025 eV (2.5%). A finer sum over k-points, with 15 Å of each crystal in place of 11, changed the added resistance by at most 3% of itself. Thicker grains weren't tested with a guest. Without one, grains about 1.7 times as thick changed the resistance by 7% in MoSi2, by 4% in Cu and by under 2% in seven other conductors. On 15 ordered grain boundaries in 11 conductors, 25 Å of each crystal in the slab changed the resistance by at most 0.5%. As a second code, SIESTA with TBtrans repeated 21 of our smaller general boundaries and faults in PBEsol, on the same structures and by the same formula. Of those, 9 had guests, and all were drawn at random. Our DFT code's whole resistance differed from SIESTA's by a median 0.9%, and by at most 19%.", "lab_check": "We found no usable measurement of what a known amount of an impurity adds to a boundary's resistance. On elemental metals' clean boundaries this method missed its lab check, as in earlier studies, since real polycrystals resisted up to several times as much. These energies haven't been compared with measurements.", "geometry": {"chosen": "At random, from the boundaries with unlike planes on the two sides that fit a small periodic cell, are turned by over 15° and lie over 10° from a symmetric one, leaving out those near Σ3 to Σ11. It stands for a general boundary, but isn't a draw from a real film's.", "lower grain": {"plane": "(3 -4 0)", "along_x": "[0 0 -1]"}, "upper grain": {"plane": "(2 -11 10)", "along_x": "[-1 -2 -2]"}, "disorientation_deg": 52.2, "that_smallest_equivalent_rotation's_axis_from_the_boundary's_normal_deg": 90, "sigma": 75, "largest_strain_of_either_grain_in_the_plane_percent": 0.0, "r²SCAN_lattice_constants_A": [3.151, 3.151, 3.151]}, "guests_per_nm2": 0.67, "segregation_energy_eV": {"r²SCAN": -2.04, "PBEsol": -1.75, "RPBE": -1.78}, "resistance": {"r²SCAN": {"specific_resistance_fOhm_m2": 0.968, "conductance_per_fOhm_m2": 0.5503, "perfect_crystal's_ballistic_conductance_per_fOhm_m2": {"lower grain": 1.19, "upper grain": 1.17}, "percent_of_channels_reflected": {"lower grain": 53.6, "upper grain": 52.9}, "percent_that_must_reflect_for_want_of_a_channel_at_the_same_wavevector_of_this_cell": {"lower grain": 6.0, "upper grain": 4.0}, "change_in_the_resistance_on_every_other_k_point_percent": -0.4}, "PBEsol": {"specific_resistance_fOhm_m2": 0.925, "conductance_per_fOhm_m2": 0.5723, "perfect_crystal's_ballistic_conductance_per_fOhm_m2": {"lower grain": 1.22, "upper grain": 1.21}, "percent_of_channels_reflected": {"lower grain": 53.3, "upper grain": 52.6}, "percent_that_must_reflect_for_want_of_a_channel_at_the_same_wavevector_of_this_cell": {"lower grain": 5.0, "upper grain": 4.0}, "change_in_the_resistance_on_every_other_k_point_percent": -0.3}, "LAK": {"specific_resistance_fOhm_m2": 1.03, "conductance_per_fOhm_m2": 0.5245, "perfect_crystal's_ballistic_conductance_per_fOhm_m2": {"lower grain": 1.15, "upper grain": 1.13}, "percent_of_channels_reflected": {"lower grain": 54.2, "upper grain": 53.5}, "percent_that_must_reflect_for_want_of_a_channel_at_the_same_wavevector_of_this_cell": {"lower grain": 6.0, "upper grain": 4.0}, "change_in_the_resistance_on_every_other_k_point_percent": -0.1}}, "its_range_across_methods_as_percent_of_their_mean": 10.5, "resistivity_that_one_such_boundary_across_a_line_every_10_nm_would_add_uOhm_cm": {"r²SCAN": 9.68, "PBEsol": 9.25, "LAK": 10.3}, "the_clean_boundary": {"r²SCAN_energy_J_m2": 2.03, "specific_resistance_fOhm_m2": {"r²SCAN": 0.945, "PBEsol": 0.906, "LAK": 0.999}}, "added_resistance": {"fOhm_m2": {"r²SCAN": 0.024, "PBEsol": 0.019, "LAK": 0.028}, "as_percent_of_the_clean": {"r²SCAN": 2.5, "PBEsol": 2.1, "LAK": 2.8}, "agreement": "Every method has the resistance rise.", "fOhm_m2_on_every_other_k_point": {"r²SCAN": 0.023, "PBEsol": 0.016, "LAK": 0.029}}, "the_boundary": {"about": "In r²SCAN, against the perfect crystal with as many atoms. An atom is disturbed if its dozen or so nearest neighbours lie, as a root mean square, over 0.27 Å from their places on either side. Those counts, the distances and the holes are of the host's atoms alone. A guest's neighbours reach to 1.25 times its shortest bond to another element, allowing for the atoms' sizes.", "guests": [{"height_over_the_boundary's_plane_A": 0.6, "neighbours_A": [["Mo", 2.29], ["Mo", 2.32], ["Mo", 2.34], ["Mo", 2.35], ["Mo", 2.52], ["Mo", 2.53], ["Mo", 2.69]], "Voronoi_volume_A3": 13.2, "Bader_charge_e": -1.23}], "the_guest_in_the_bulk": {"sort": "in an atom's place", "neighbours_A": [["Mo", 2.56], ["Mo", 2.56], ["Mo", 2.58], ["Mo", 2.59], ["Mo", 2.86], ["Mo", 2.86], ["Mo", 2.89], ["Mo", 2.89], ["Mo", 2.95], ["Mo", 3.17], ["Mo", 3.19], ["Mo", 3.19]], "Voronoi_volume_A3": 15.5, "Bader_charge_e": -1.05}, "farthest_that_a_host_atom_moved_A": 0.41, "with_the_guests": {"repeat's_area_A2": 148.9, "excess_volume_A3_per_A2": 0.31, "disturbed_atoms_per_nm2": 31.6, "thickness_of_their_layer_A": 5.3, "change_in_pairs_within_3.8_A_per_nm2": {"Mo–Mo": -9.4}, "shortest_distances_A": {"Mo–Mo": {"here": 2.45, "in_the_bulk": 2.73}}, "roomiest_hole's_distance_to_its_atoms_A": {"here": 2.32, "in_the_bulk": 1.76}}, "clean": {"repeat's_area_A2": 148.9, "excess_volume_A3_per_A2": 0.23, "disturbed_atoms_per_nm2": 31.6, "thickness_of_their_layer_A": 5.2, "change_in_pairs_within_3.8_A_per_nm2": {"Mo–Mo": -7.4}, "shortest_distances_A": {"Mo–Mo": {"here": 2.39, "in_the_bulk": 2.73}}, "roomiest_hole's_distance_to_its_atoms_A": {"here": 2.23, "in_the_bulk": 1.76}}}, "structure": {"repeat_in_the_plane_A": [[9.4523, 0.0, 0.0], [-3.1508, 15.7539, 0.0]], "lower_crystal": {"fills_the_heights_below_A": -0.158, "vectors_A": [[-3.1508, 0.0, 0.0], [0.0, -15.7539, 0.0], [1.5754, -2.2055, 0.3151]], "atoms_A": [["Mo", 4.726, 7.877, 0.0]]}, "atoms_between_A": [["Mo", 4.726, 7.877, -0.007], ["Mo", -1.575, 7.877, 0.0], ["Mo", 1.576, 7.877, 0.007], ["Mo", 3.177, 5.662, 0.301], ["Mo", 6.326, 5.662, 0.302], ["Mo", 0.027, 5.663, 0.303], ["Mo", 1.611, 3.454, 0.606], ["Mo", 4.76, 3.452, 0.609], ["Mo", 7.911, 3.452, 0.617], ["Mo", 3.169, 1.247, 0.933], ["Mo", 6.312, 1.247, 0.934], ["Mo", 0.011, 1.245, 0.939], ["Mo", -1.592, 14.81, 1.272], ["Mo", 4.703, 14.813, 1.278], ["Mo", 1.556, 14.812, 1.288], ["Mo", 6.259, 12.63, 1.591], ["Mo", -0.038, 12.629, 1.597], ["Mo", 3.106, 12.625, 1.604], ["Mo", -1.618, 10.415, 1.891], ["Mo", 4.686, 10.417, 1.902], ["Mo", 1.537, 10.417, 1.908], ["Mo", 6.289, 8.186, 2.194], ["Mo", -0.001, 8.185, 2.196], ["Mo", 3.149, 8.187, 2.198], ["Mo", 4.762, 5.978, 2.514], ["Mo", 1.611, 5.968, 2.514], ["Mo", 7.912, 5.969, 2.514], ["Mo", 3.205, 3.787, 2.799], ["Mo", 6.359, 3.785, 2.8], ["Mo", 0.054, 3.786, 2.806], ["Mo", 1.616, 1.558, 3.098], ["Mo", 7.904, 1.55, 3.125], ["Mo", 4.764, 1.559, 3.13], ["Mo", 6.255, 15.107, 3.517], ["Mo", -0.04, 15.107, 3.534], ["Mo", 3.094, 15.108, 3.54], ["Mo", -1.65, 12.953, 3.809], ["Mo", 4.647, 12.966, 3.822], ["Mo", 1.495, 12.979, 3.847], ["Mo", 6.221, 10.759, 4.069], ["Mo", -0.081, 10.75, 4.07], ["Mo", 3.074, 10.737, 4.091], ["Mo", -1.607, 8.48, 4.334], ["Mo", 1.592, 8.472, 4.389], ["Mo", 4.7, 8.5, 4.395], ["Mo", 6.35, 6.252, 4.71], ["Mo", 3.244, 6.269, 4.716], ["Mo", 0.063, 6.258, 4.731], ["Mo", 4.853, 4.113, 5.026], ["Mo", 1.703, 4.084, 5.033], ["Mo", 8.001, 4.097, 5.044], ["Mo", 0.135, 1.894, 5.18], ["Mo", 3.27, 1.89, 5.2], ["Mo", 6.407, 1.885, 5.215], ["Mo", -1.736, 15.417, 5.752], ["Mo", 4.514, 15.362, 5.882], ["Mo", 1.371, 15.386, 6.06], ["Mo", 6.12, 13.312, 6.139], ["Mo", 2.922, 13.237, 6.139], ["Mo", -0.226, 13.251, 6.153], ["Mo", 1.41, 11.036, 6.217], ["Mo", -1.776, 11.065, 6.222], ["Mo", 4.572, 11.113, 6.24], ["Mo", -0.083, 8.832, 6.373], ["Mo", 6.237, 8.763, 6.439], ["Mo", 3.176, 8.785, 6.591], ["Mo", 1.87, 6.499, 6.91], ["Mo", 7.866, 6.637, 6.944], ["Mo", 4.879, 6.56, 7.155], ["Mo", 8.235, 1.851, 7.237], ["Mo", 3.442, 4.291, 7.259], ["Mo", 6.577, 4.361, 7.289], ["Mo", 1.979, 1.885, 7.303], ["Mo", 0.268, 4.131, 7.33], ["Mo", 5.119, 2.143, 7.35], ["Mo", 1.237, 8.823, 8.431], ["S", 0.115, 6.378, 8.459], ["Mo", -1.598, 9.38, 8.466], ["Mo", 2.66, 11.001, 8.489], ["Mo", 5.224, 10.082, 8.491], ["Mo", -0.046, 11.594, 8.527], ["Mo", 6.79, 12.305, 8.539], ["Mo", 4.213, 13.155, 8.541], ["Mo", -1.151, 14.607, 8.619], ["Mo", 1.484, 13.826, 8.621], ["Mo", 5.678, 15.322, 8.772], ["Mo", 6.161, 0.23, 8.968], ["Mo", 3.489, 0.924, 9.246], ["Mo", 0.731, 1.808, 9.456], ["Mo", 7.547, 2.587, 9.494], ["Mo", 4.958, 3.279, 9.616], ["Mo", 2.35, 3.961, 9.641], ["Mo", 6.497, 5.494, 9.759], ["Mo", 3.997, 6.191, 9.774], ["Mo", -0.306, 4.642, 9.944], ["Mo", -1.184, 7.604, 10.247], ["Mo", 1.515, 6.882, 10.283], ["Mo", 5.646, 8.327, 10.286], ["Mo", 3.091, 9.128, 10.48], ["Mo", 0.446, 9.924, 10.64], ["Mo", 7.275, 10.613, 10.677], ["Mo", 4.652, 11.359, 10.721], ["Mo", 2.019, 12.126, 10.804], ["Mo", -0.635, 12.841, 10.846], ["Mo", 6.202, 13.57, 10.908], ["Mo", 3.561, 14.3, 11.01], ["Mo", 0.905, 14.993, 11.14], ["Mo", -1.744, 15.719, 11.284], ["Mo", 8.202, 0.694, 11.402], ["Mo", 5.572, 1.428, 11.521], ["Mo", 2.936, 2.168, 11.656], ["Mo", 0.299, 2.893, 11.818], ["Mo", 7.108, 3.64, 11.897], ["Mo", 4.51, 4.402, 11.941], ["Mo", 1.915, 5.1, 12.108], ["Mo", -0.729, 5.852, 12.238], ["Mo", 6.112, 6.584, 12.257], ["Mo", 3.544, 7.334, 12.423], ["Mo", 0.908, 8.076, 12.548], ["Mo", -1.718, 8.806, 12.617], ["Mo", 5.144, 9.549, 12.721], ["Mo", 2.536, 10.299, 12.83], ["Mo", -0.105, 11.045, 12.932], ["Mo", 6.714, 11.781, 13.004], ["Mo", 4.096, 12.513, 13.092], ["Mo", 1.454, 13.239, 13.191], ["Mo", -1.185, 13.971, 13.292], ["Mo", 5.63, 14.694, 13.395], ["Mo", 2.986, 15.419, 13.508], ["Mo", 3.506, 0.397, 13.626], ["Mo", 0.867, 1.121, 13.746], ["Mo", 7.673, 1.852, 13.857], ["Mo", 5.047, 2.59, 13.964], ["Mo", 2.442, 3.328, 14.079], ["Mo", -0.199, 4.065, 14.191], ["Mo", 6.626, 4.803, 14.277], ["Mo", 4.028, 5.541, 14.383], ["Mo", 1.412, 6.283, 14.503], ["Mo", -1.22, 7.022, 14.605], ["Mo", 5.627, 7.763, 14.704], ["Mo", 3.022, 8.504, 14.809], ["Mo", 0.396, 9.249, 14.921], ["Mo", 7.222, 9.987, 15.019], ["Mo", 4.605, 10.724, 15.117], ["Mo", 1.988, 11.463, 15.223], ["Mo", -0.647, 12.199, 15.321], ["Mo", 6.173, 12.925, 15.424], ["Mo", 3.542, 13.658, 15.527], ["Mo", 0.909, 14.388, 15.635], ["Mo", -1.73, 15.112, 15.748]], "upper_crystal": {"fills_the_heights_above_A": 15.801, "vectors_A": [[-9.4523, 0.0, 0.0], [3.1508, -15.7539, 0.0], [-2.6256, 0.7352, 0.105]], "atoms_A": [["Mo", 1.421, -0.642, 15.748]]}}, "run_times": ["relaxations of the guest in the boundary's holes, on the learned potential PET-MAD (296 atoms): 1,533 s on 32 vCPUs (AMD EPYC).", "r²SCAN relaxation of the boundary with its guest, in our DFT code (296 atoms): 529 s on 32 vCPUs (AMD EPYC).", "r²SCAN single points of the grains' perfect crystals, in our DFT code, 2 runs (1 atoms): 7 to 11 s each on one H200.", "r²SCAN relaxation of the clean boundary, in our DFT code (294 atoms): 13 s on one H200.", "relaxations of the guest in the perfect crystal's holes, on the learned potential PET-MAD (145 atoms): 104 s on 32 vCPUs (AMD EPYC).", "r²SCAN relaxation of the guest in the perfect crystal, in our DFT code, 3 runs (144 to 145 atoms): 14 to 29 s each on one H200.", "r²SCAN single point of the perfect supercell, in our DFT code, 2 runs (144 atoms): 8 to 79 s each on one H200.", "r²SCAN single point of the guest in the perfect crystal, in our DFT code (144 atoms): 94 s on one H200.", "PBEsol relaxation of the bulk, in our DFT code (1 atoms): 7 s on 16 vCPUs (AMD EPYC).", "PBEsol single point of the guest in the perfect crystal, in our DFT code (144 atoms): 56 s on one H200.", "PBEsol single point of the perfect supercell, in our DFT code (144 atoms): 38 s on one H200.", "RPBE relaxation of the bulk, in our DFT code (1 atoms): 9 s on 16 vCPUs (AMD EPYC).", "RPBE single point of the guest in the perfect crystal, in our DFT code (144 atoms): 61 s on one H200.", "RPBE single point of the perfect supercell, in our DFT code (144 atoms): 38 s on one H200.", "r²SCAN single point of the bicrystal with its guests, in our DFT code (296 atoms): 177 s on one H100.", "PBEsol single point of the bicrystal with its guests, in our DFT code (296 atoms): 92 s on one H100.", "PBEsol single points of the grains' perfect crystals, in our DFT code (1 atoms): 12 s on one H200.", "RPBE single point of the bicrystal with its guests, in our DFT code (296 atoms): 99 s on one H100.", "RPBE single points of the grains' perfect crystals, in our DFT code (1 atoms): 12 s on one H200.", "r²SCAN single point of the bicrystal, in our DFT code (294 atoms): 154 s on one H200.", "PBEsol single point of the bicrystal, in our DFT code (294 atoms): 83 s on one H200.", "RPBE single point of the bicrystal, in our DFT code (294 atoms): 97 s on one H100.", "r²SCAN transmission in our DFT code (437 atoms): 927 s on one H100.", "PBEsol transmission in our DFT code (437 atoms): 816 s on one H100.", "LAK transmission in our DFT code (437 atoms): 1,030 s on one H100.", "r²SCAN transmission in our DFT code (436 atoms): 521 s on one H200.", "PBEsol transmission in our DFT code (436 atoms): 451 s on one H200.", "LAK transmission in our DFT code (436 atoms): 591 s on one H200.", "r²SCAN relaxation of the boundary with its guests taken out again, in our DFT code (294 atoms): 1,135 s on 32 vCPUs (AMD EPYC 9755)."]}